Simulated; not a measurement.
{"formula": "GaSb", "space_group": "F-43m", "property": "relaxed structure and ground state", "method": {"name": "revPBE+D3", "program": "dft", "in_general": "The crystal is relaxed with density functional theory in a plane-wave PAW code, using revPBE+D3, with spin. That is revPBE, a GGA functional, with the D3(BJ) correction for dispersion forces. DFT starts from a learned potential's guess (PET-MAD or PET-OMat) where that lies near the starting structure, and from the starting structure too where the guess goes far. A few collinear magnetic orders are tried wherever a moment survives, and the relaxation keeps the starting symmetry unless such an order lowers it. All this is at 0 K, for perfectly ordered crystals, without zero-point energy, spin–orbit coupling or a Hubbard U."}, "structure": {"cell": {"a": 6.102}, "sites": [["Ga", "4a", 0, 0, 0], ["Sb", "4c", 0.25, 0.25, 0.25]], "relaxed_in": "revPBE+D3", "starting_structure": "a calculated one from the Materials Project", "before_relaxation": {"space_group": "F-43m", "cell": {"a": 6.137}, "sites": [["Ga", "4a", 0, 0, 0], ["Sb", "4c", 0.25, 0.25, 0.25]]}}, "values": {"volume_Å3_per_atom": 28.4, "density_g_per_cm3": 5.6, "formation_energy_eV_per_atom": -0.078, "band_gap_eV": 0.16, "least_direct_gap_eV": 0.16, "magnetic_order": "none"}, "notes_on_the_results": {"notes": ["Relaxed GaSb: space group F-43m, 2 atoms in the primitive cell, 28.40 Å³ per atom, 5.60 g/cm³", "Neighbours: Ga has 4 Sb at 2.64 Å [tetrahedron]. Sb has 4 Ga at 2.64 Å [tetrahedron].", "Formation energy: −0.078 eV per atom, from α-Ga (space group Cmce) and rhombohedral Sb (space group R-3m).", "Magnetism: no moments survive from a start with parallel spins.", "Band gap (revPBE+D3): 0.16 eV, direct, at Γ."]}, "run_times": {"this_calculation": ["revPBE+D3 single point, 4 runs (2 atoms): from 1 s (9×9×9 k-mesh) to 5 s (6×6×6 k-mesh, spin-polarised, light settings) on 4 vCPUs (Intel Xeon), summing to 12 s.", "revPBE+D3 relaxation (2 atoms, 12×12×12 k-mesh, 4 steps): 14 s on 4 vCPUs (Intel Xeon).", "revPBE+D3 single point with band energies, 3 runs (2 atoms, 7×7×7 k-mesh): from 2 s (bands at 8 k-points) to 3 s (bands at 83 k-points) on 4 vCPUs (Intel Xeon), summing to 7 s.", "s-dftd3, D3 dispersion energies at several volumes (2 atoms): 1 s on 4 vCPUs (AMD EPYC).", "Together these used 2.3 vCPU-minutes."]}}